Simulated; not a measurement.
{"formula": "RhSi", "space_group": "P2_13", "property": "Bader charges", "method": {"name": "r²SCAN, with Bader's analysis of the density", "program": "our DFT code", "known_error": "In our tests on over 100 crystals, our DFT code's and VASP's mean charges of an element differed by 0.01 e in the median, and by about 0.3 e at most, in perchlorates, where our DFT code's match a calculation with all the electrons."}, "notes": ["A Bader charge is not an oxidation state: in a salt it's usually smaller, and in an alloy it also counts how the atoms share the space.", "Our own script averages the atoms' charges, and gives any maximum of the density on a bond between two like atoms of a non-metal or metalloid to those atoms.", "Electrons between the atoms, as in an electride, count as an atom's unless the density has a maximum there.", "The remaining notes are on the crystal's structure and ground state.", "A real form can lie above another if it is made at high pressure or temperature. DFT can also misrank two forms, as r²SCAN puts rutile above anatase, and hcp Co above bcc."], "caution": "The crystal's structure or ground state is in some doubt; see the notes after the results.", "values": {"mean_charges_e": {"Rh": -0.8, "Si": 0.8}, "mean_basin_volumes_Å3": {"Rh": 15.4, "Si": 10.2}}, "structure": {"cell": {"a": 4.682}, "sites": [["Rh", "4a", 0.0974, 0.0974, 0.0974], ["Si", "4a", 0.408, 0.408, 0.408]], "relaxed_in": "r²SCAN", "starting_structure": "a calculated one from the Materials Project"}, "ground_state": {"method": "r²SCAN", "program": "our DFT code", "energy_above_hull_meV_per_atom": 39, "magnetic_order": "none"}, "notes_on_the_results": {"notes": ["The remaining notes are on the crystal's structure and ground state.", "The crystal lies 39 meV per atom above another structure of this formula, one from the Materials Project in space group Pnma."]}, "run_times": {"this_property": ["Our DFT code, r²SCAN single point with Bader charges (8 atoms, 864 k-points): 24 s on 4 vCPUs (AMD EPYC)."]}}